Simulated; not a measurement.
{"formula": "Na2InAlS4", "space_group": "I-4", "property": "Bader charges", "method": {"name": "r²SCAN+rVV10, with Bader's analysis of the density", "program": "our DFT code", "known_error": "In our tests on over 100 crystals, our DFT code's and VASP's mean charges of an element differed by 0.01 e in the median, and by about 0.3 e at most, in perchlorates, where our DFT code's match a calculation with all the electrons."}, "notes": ["A Bader charge is not an oxidation state: in a salt it's usually smaller, and in an alloy it also counts how the atoms share the space.", "Our own script averages the atoms' charges, and gives any maximum of the density on a bond between two like atoms of a non-metal or metalloid to those atoms.", "The remaining notes are on the crystal's structure and ground state.", "The gap in r²SCAN+rVV10 is typically 20 to 30% too narrow, by our tests."], "values": {"mean_charges_e": {"Na": 0.86, "In": 1.35, "Al": 2.35, "S": -1.36}, "mean_basin_volumes_Å3": {"Na": 10.2, "In": 18.6, "Al": 5.2, "S": 36.7}}, "structure": {"cell": {"a": 6.412, "c": 9.293}, "sites": [["Na", "2a", 0, 0, 0], ["Na", "2c", 0, 0.5, 0.25], ["In", "2b", 0, 0, 0.5], ["Al", "2d", 0, 0.5, 0.75], ["S", "8g", 0.1995, 0.266, 0.6326]], "relaxed_in": "r²SCAN+rVV10", "starting_structure": "a calculated one, made by putting other elements into a structure from the Materials Project or the Crystallography Open Database and relaxing it with the learned potential PET-OMat"}, "ground_state": {"method": "r²SCAN+rVV10", "program": "our DFT code", "energy_above_hull_meV_per_atom": 36, "magnetic_order": "none"}, "run_times": {"this_property": ["Our DFT code, r²SCAN+rVV10 single point with Bader charges (8 atoms, 6×6×6 k-mesh): 30 s on 4 vCPUs (Intel Xeon)."]}}